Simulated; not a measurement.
{"formula": "BaAl4O7", "space_group": "Pmn2_1", "property": "point defect", "of": {"defect": "K on Ba's site"}, "method": {"name": "r²SCAN supercell at one k-point, searched from several starting structures in PBEsol, corrected for its size, and set against HSE06's band edges", "program": "VASP 6.6.1, with our DFT code for the band edges and the permittivity, and pydefect 0.10.1 for the correction", "known_error": "Twenty-four acceptors' levels were 0.26 eV from measured ones on average, and mostly too deep, and localised holes were up to 0.8 eV too deep; formation energies were 0.5 eV off for Schottky and Frenkel pairs, nearly all in halides, and a like calculation of neutral oxygen vacancies was 0.8 eV off."}, "notes": ["Charges from +1 to −1 were calculated, in a supercell of 96 atoms whose images lie 10.3 Å apart. There, at one mean-value k-point, away from Γ, VASP relaxed ten defect structures with PBEsol, and then, with r²SCAN, the best at each charge that the defect held. A relaxation stops, often at its first step in the second functional, once it is predicted to gain under 4 meV more in the first or 8 meV in the second, and that gain is counted. One that runs out of steps may have up to 50 meV left. The size correction (after Kumagai and Oba) uses a static permittivity of 9.0 to 12.8 by axis.", "The remaining notes are on the crystal's structure and ground state.", "The gap in r²SCAN is typically 20 to 30% too narrow, by our tests."], "caution": "Some of these results are doubtful; see the notes after them.", "structure": {"cell": {"a": 12.823, "b": 5.151, "c": 4.902}, "sites": [["Ba", "2a", 0, 0.1774, 0], ["Al", "4b", 0.1188, 0.6794, 0.4802], ["Al", "4b", 0.2495, 0.1781, 0.4708], ["O", "2a", 0, 0.7966, 0.3668], ["O", "4b", 0.1324, 0.735, 0.8288], ["O", "4b", 0.1365, 0.3515, 0.4076], ["O", "4b", 0.2232, 0.8641, 0.3259]], "relaxed_in": "r²SCAN", "starting_structure": "a calculated one from the Alexandria database"}, "values": {"host_band_gap_eV": 6.06, "stable_charges": [0, -1], "further_charges_may_be_stable": true, "transition_levels": [{"charges": "0/-1", "above_valence_band_eV": 1.72, "below_conduction_band_eV": 4.34, "kind": "hole localised at the defect"}], "formation_energy_with_fermi_level_at_valence_band_top_eV": {"0": 1.56, "-1": 3.27}, "formation_energy_with_fermi_level_in_mid_gap_eV": 0.25, "growth_for_these_energies": {"favours_the_defect": "most", "chemical_potentials_from_elements_at_0_K_eV": {"K": -2.39, "Ba": -5.6}, "in_equilibrium_with": ["the phases into which the crystal would decompose, in its place", "O₂ gas at 1000 K and 1 bar", "solid Ba₂Al₆O₁₁ (structure by analogy)", "solid Ba₇Al₆₄O₁₀₃ from the Materials Project", "solid KAlO₂ from the Materials Project"]}, "unpaired_electrons": {"0": 1, "-1": 0}, "capture_of_a_carrier": {"charge_before": 0, "captures": "electron", "zero_phonon_line_eV": 4.34, "relaxation_energy_eV": 1.4, "mean_phonon_energy_meV": 72, "huang_rhys_factor": null, "classical_barrier_to_nonradiative_capture_eV": 1.55, "emission_peak_if_radiative_eV": 2.94, "emission_width_at_300_K_eV": 0.79}}, "ground_state": {"method": "r²SCAN", "program": "our DFT code", "energy_above_hull_meV_per_atom": 38, "magnetic_order": "none"}, "notes_on_the_results": {"notes": ["Aligned by the mean electrostatic potential, HSE06's valence-band top lies 0.82 eV below r²SCAN's, and its conduction-band bottom 0.17 eV above r²SCAN's, whose gap is 5.07 eV with the supercell's settings. Unless it is said below, a deep level stays put while those edges move, so its depth changes by that edge's shift.", "At the level (0/−1) the hole is localised on a single O (one with 2 Al and 1 K neighbours). Its energy is taken from the orbital that it empties, in the distorted cell with that orbital filled, since r²SCAN would spread it out, and moves with the valence-band top from r²SCAN to HSE06. It isn't known whether the defect can turn positive, since no starting structure put a second hole into the first one's distortion.", "At a charge of −1, it has 5 O at 2.77 to 3.26 Å, where Ba had 5 O at 2.66 to 2.96 Å. At a charge of 0 the defect has the localised hole. 86% of its orbital is on one O. The O's 2 bonds to Al, of 1.71 Å, lengthen by 0.10 Å, and its bond to K, of 2.77 Å, lengthens by 0.32 Å.", "These energies put the crystal 38 meV per atom above its competing phases of other formulas, so it is taken as level with them, which narrows the chemical potentials' range or fixes them.", "At a charge of 0 the defect can capture an electron from the conduction-band bottom, which frees 4.34 eV. The atoms then move, by 5.0 amu^½ Å in mass-weighted distance, and give 1.40 eV to phonons, so the emission peaks at 2.94 eV. Of that relaxation, 0.42 eV is the correction for the cell's size, mostly for the ions' polarisation beyond it. The motion and its forces are only those within the cell. By the forces that set off that motion, the phonons' mean energy is 72 meV, and so the Huang–Rhys factor is 20. That makes the band 0.74 eV wide at half its height in the cold, and 0.79 eV at 300 K. The two states' parabolas cross 1.5 eV up, which is the classical barrier to capture without light. Any error in HSE06's gap passes into these energies. Stiff modes rule the phonons' mean energy, and far softer ones the atoms' motion, so that Huang–Rhys factor can't be trusted. In our tests in GaN, this method's emission peaks were 0.15 to 0.9 eV too low.", "By this method a hole also traps itself in the perfect crystal, by 1.15 eV, so no more than the rest of its depth binds it to the defect.", "With the Fermi level at the valence-band top, the formation energy is 2.61 eV at a charge of +1. By these runs that charge is never stable, and in a larger cell the defect may not keep it.", "O₂ is taken as no richer than at 1000 K and 1 bar, and all else is at 0 K. With the Fermi level less than 2.78 eV below the conduction-band bottom its energy is below zero, so it would form until it had pushed the Fermi level back.", "Only the nearest neighbours are listed, so longer bonds may be left out. HSE06 often makes so wide a gap too narrow, by a few tenths of an eV or, in the widest, by over 2 eV, so levels may lie further from one edge or both than is given, and one just inside the true gap may be missed. The edges' error also passes into the formation energies of charged states, and of those with a shallow or localised carrier.", "The remaining notes are on the crystal's structure and ground state.", "Another structure of this formula, one built by analogy with a form of SrAl₄O₇, in space group C2/c, lies 21 meV per atom below the crystal."]}, "run_times": {"this_property": ["Our DFT code, r²SCAN single point (24 atoms, 32 k-points): 23 s on 4 vCPUs (AMD EPYC).", "Our DFT code, HSE06 single point (24 atoms, 18 k-points): 61 s on 16 vCPUs (AMD EPYC).", "Our DFT code, r²SCAN single point with band energies (24 atoms, 64 k-points, bands at 4 k-points): 34 s on 4 vCPUs (AMD EPYC).", "Our DFT code, r²SCAN DFPT Γ-point phonons, permittivity and Born charges with their ground state (24 atoms, 32 k-points, further k-points of its own for the field's response): 64 s on 16 vCPUs (AMD EPYC).", "pydefect, finite-size charge corrections, 19 runs: 2 to 4 s each on 4 vCPUs, summing to 51 s.", "Its runs, timed or not, include those on the perfect crystal, and any on an element, but not those behind its hull of competing phases."]}}